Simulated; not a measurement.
{"formula": "Ca4P2Te", "space_group": "I-42d", "property": "second-order optical susceptibility", "method": {"name": "r²SCAN perturbation theory to third order, for the electrons at low frequency with the ions held, on the structure from r²SCAN+rVV10", "program": "The DFT code, with our own scripts for the figures over directions", "known_error": "In our tests on 17 crystals with gaps over 1.5 eV in r²SCAN, a main entry was typically 15% from the one measured with infrared light and at worst 3 times it, in NaNO₂, and small entries were far rougher."}, "notes": ["The response has local fields but no excitons, and keeps r²SCAN's own gap, which is about 2.0 eV on its k-mesh, though a mesh can miss the band edges.", "d is half of χ⁽²⁾, in Voigt's notation with x, y and z along a, b and c. Symmetry, and Kleinman's at low frequency, gives the entries that aren't listed, and all change sign in the inverted crystal.", "A powder's d is Kurtz and Perry's root mean square over orientations, which ignores phase matching. The largest d is a size, without its sign.", "A direction in square brackets is a lattice vector's.", "The values leave out spin–orbit coupling.", "The remaining notes are on the crystal's structure and ground state.", "The gap in r²SCAN+rVV10 is typically 20 to 30% too narrow, by our tests."], "structure": {"cell": {"a": 8.96, "c": 8.887}, "sites": [["Ca", "16e", 0.0725, 0.1725, 0.3199], ["P", "8d", 0.3721, 0.25, 0.125], ["Te", "4a", 0, 0, 0]], "relaxed_in": "r²SCAN+rVV10", "starting_structure": "a guess, made by putting other elements into another crystal's structure, and relaxing or resizing it with learned potentials"}, "values": {"powder_d_pm_per_V": 4.27, "largest_d_with_pump_and_harmonic_polarised_alike_pm_per_V": 5.84, "light_polarised_for_that_d": "along [111]", "d_pm_per_V": {"d14": 5.06}, "refractive_indices_for_light_polarised": {"across c": 2.755, "along c": 2.771}, "miller_ratio_pm_per_V": 0.015}, "ground_state": {"method": "r²SCAN+rVV10", "program": "dft", "energy_above_hull_meV_per_atom": 0, "magnetic_order": "none"}, "notes_on_the_results": {"notes": ["Miller's ratio is the powder's d over the cube of the mean linear susceptibility. The run bounds its own numerical error at 0.03 pm/V in an entry of d."]}, "run_times": {"this_property": ["r²SCAN DFPT Raman tensors and χ⁽²⁾ with their ground state (14 atoms, 3×3×3 k-mesh, further k-points of its own for the field's response): 1.9 min on 16 vCPUs (AMD EPYC)."]}}